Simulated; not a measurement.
{"formula": "Cd(C2H6OS)2(SCN)2", "space_group": "P-1", "property": "large polarons", "method": {"name": "r²SCAN+rVV10, by Fröhlich's model and Feynman's solution of it, from the band masses, the Born charges and the vibrations at Γ, with the response to a field in r²SCAN", "program": "dft", "known_error": "In our tests on six simple semiconductors and halides, the electrons' coupling lay within 20% of the value that follows from measurements in five (listed by Devreese, arXiv:cond-mat/0004497) and was half of it in CuCl (whose measured phonon we took from memory), and holes, edges of d or f bands and compounds of Pb, Bi or Po weren't tested."}, "notes": ["Masses are in electron masses, at the polar phonons' energy from each band edge, and α is the Fröhlich coupling. The model leaves out short-range forces, which can trap a carrier whatever its α.", "Here k is in the reciprocal vectors of the cell that is given.", "The remaining notes are on the crystal's structure and ground state.", "The gap in r²SCAN+rVV10 is typically 20 to 30% too narrow, by our tests."], "caution": "Some of these results are doubtful; see the notes after them.", "values": {"electron_frohlich_coupling": 5.63, "electron_polaron_binding_meV": null, "electron_polaron_mass_m_e": null, "hole_frohlich_coupling": null, "hole_polaron_binding_meV": null, "hole_polaron_mass_m_e": null, "mean_longitudinal_polar_phonon_meV": 24}, "structure": {"cell": {"a": 5.837, "b": 7.786, "c": 8.081, "alpha": 112.37, "beta": 103.79, "gamma": 95.83}, "sites": [["N", "2i", 0.2532, 0.8104, 0.897], ["H", "2i", 0.0358, 0.7978, 0.5293], ["H", "2i", 0.1573, 0.435, 0.5891], ["H", "2i", 0.1198, 0.6043, 0.3608], ["H", "2i", 0.3203, 0.0752, 0.5406], ["H", "2i", 0.5257, 0.3003, 0.6869], ["H", "2i", 0.51, 0.1205, 0.772], ["Cd", "1a", 0, 0, 0], ["C", "2i", 0.0281, 0.332, 0.6006], ["C", "2i", 0.4078, 0.1806, 0.6843], ["C", "2i", 0.4116, 0.7742, 0.8327], ["O", "2i", -0.0069, 0.8984, 0.2345], ["S", "2i", 0.181, 0.2736, 0.7857], ["S", "2i", 0.3739, 0.284, 0.2615]], "relaxed_in": "r²SCAN+rVV10", "starting_structure": "a measured one from the Crystallography Open Database"}, "ground_state": {"method": "r²SCAN+rVV10", "program": "dft", "energy_above_hull_meV_per_atom": 238, "magnetic_order": "none"}, "notes_on_the_results": {"notes": ["ε∞ is 2.85 and ε₀ is 4.45, and 1/ε∞ − 1/ε₀, as a mean over directions, is 0.125. The longitudinal polar modes that screen most lie between 14 and 52 meV. One mean stands for them only roughly.", "Electrons, at a point near k = (0, 0.07, 0.33): the conductivity mass is 2.6, and α uses ⟨√m⟩² = 3.3. Summed over the polar modes, α is 5.63, and with a mean phonon of 24 meV the length √(ħ/2mω) is 6.9 Å. The polaron is bound by 152 meV, and its mass is 42. With the band's anisotropy, the coupling is taken to add to the polaron's mass as α = 7.14 would in a round band. By direction and band, the masses run from about 1.2 to 8.6 or more, so one mass stands for them only roughly. The polaron's binding and mass count as no value, since so strongly coupled a carrier may well trap itself and hop, which a large polaron's model doesn't describe.", "Holes, at the zone-boundary point k = (0, 0, 0.5): the conductivity mass is 2.6, and α uses ⟨√m⟩² = 2.7. Summed over the polar modes, α is 5.13, and with a mean phonon of 24 meV the length √(ħ/2mω) is 7.6 Å. The polaron is bound by 136 meV, and its mass is 13. With the band's anisotropy, the coupling is taken to add to the polaron's mass as α = 5.56 would in a round band. The polaron's mass is unsure, since at so strong a coupling it rises steeply with any error in α, and the carrier may trap itself. None of these numbers for the holes counts as a value, since in r²SCAN+rVV10 another valley at the zone-boundary point k = (0.5, 0, −0.5), or a flat stretch of the band, lies within 0.05 eV of their edge, and the model leaves that out.", "The lowest vibration at Γ, at 40 cm⁻¹, is too near zero to tell whether the crystal would distort.", "The remaining notes are on the crystal's structure and ground state.", "Its volume ends 6% smaller than in the measured structure from which it began. The calculation leaves out thermal and zero-point expansion."]}, "run_times": {"this_property": ["r²SCAN+rVV10 finite-difference Γ-point phonons with their ground state (27 atoms, 36 k-points): 5.2 min on 16 vCPUs (AMD EPYC).", "r²SCAN DFPT permittivity and Born charges with their ground state (27 atoms, 36 k-points, further k-points of its own for the field's response): 19 s on 16 vCPUs (AMD EPYC).", "r²SCAN+rVV10 single point with band energies, 6 runs (27 atoms, 36 k-points): from 6 s (bands at 1 k-point) to 23 s (bands at 393 k-points) on 16 vCPUs (AMD EPYC), summing to 69 s.", "Together these used 1.8 vCPU-hours."]}}